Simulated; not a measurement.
{"formula": "C18H18O5", "space_group": "C2", "property": "spin–orbit splittings at the band edges", "method": {"name": "r²SCAN with spin–orbit coupling", "program": "dft", "known_error": "In our tests on 11 semiconductors with no atom heavier than tellurium, r²SCAN's split-off energies were typically 5% under the measured ones (in Carrier and Wei, arXiv:cond-mat/0403409), while its gaps are usually too narrow, and its spin splittings have had only one test against measurement (Sakano et al., arXiv:1205.3005)."}, "notes": ["The bands, and so the gap, were made self-consistent with spin–orbit coupling, with no atom moved.", "Coordinates of k are in the reciprocal axes of the conventional cell.", "The remaining notes are on the crystal's structure and ground state.", "In a crystal of molecules, the gap in r²SCAN+rVV10 was typically 35 to 45% narrower than by G₀W₀ in our tests."], "values": {"r²SCAN_gap_without_the_coupling_eV": 3.03, "r²SCAN_gap_with_the_coupling_eV": 3.03, "valence_top_at": "zone-boundary point k = (0.5, 0.5, −0.5)", "conduction_bottom_at": "Γ", "valence_spin_splitting_meV": 0, "valence_spin_splitting_coefficient_α_eV_Å": "under 0.05", "conduction_spin_splitting_meV": 0, "conduction_spin_splitting_coefficient_α_eV_Å": "under 0.05"}, "structure": {"cell": {"a": 15.164, "b": 4.408, "c": 11.772, "beta": 113.61}, "sites": [["C", "4c", 0.0002, 0, 0.9013], ["C", "4c", 0.0137, 0.8046, 0.8053], ["C", "4c", 0.0876, 0.4261, 0.6691], ["C", "4c", 0.1272, 0.2267, 0.6114], ["C", "4c", 0.141, 0.5019, 0.7935], ["C", "4c", 0.2187, 0.1018, 0.6749], ["C", "4c", 0.2332, 0.379, 0.858], ["C", "4c", 0.2287, 0.6806, 0.2005], ["C", "4c", 0.2439, 0.3919, 0.3902], ["H", "4c", 0.0038, 0.9424, 0.7239], ["H", "4c", 0.0165, 0.5202, 0.6193], ["H", "4c", 0.0374, 0.6157, 0.2225], ["H", "4c", 0.0683, 0.1218, 0.1422], ["H", "4c", 0.0584, 0.1686, 0.9366], ["H", "4c", 0.0877, 0.1655, 0.5148], ["H", "4c", 0.1582, 0.5829, 0.1495], ["H", "4c", 0.2051, 0.8387, 0.5137], ["H", "4c", 0.2278, 0.9386, 0.0454], ["O", "2a", 0, 0.8158, 0], ["O", "4c", 0.1103, 0.6892, 0.8597], ["O", "4c", 0.1633, 0.2802, 0.3477]], "relaxed_in": "r²SCAN+rVV10", "starting_structure": "a measured one from the Crystallography Open Database"}, "ground_state": {"method": "r²SCAN+rVV10", "program": "dft", "energy_above_hull_meV_per_atom": 228, "magnetic_order": "none"}, "notes_on_the_results": {"notes": ["Without the coupling, neither edge is a threefold level that lies clear of the other bands, so no split-off energy is given.", "Spins at the valence edge: the band's two branches lie within 1 meV of each other. Near the zone-boundary point k = (0.5, 0.5, −0.5) they have no splitting that is linear in k, or one with a coefficient under 0.05 eV Å.", "Spins at the conduction edge: the band's two branches lie within 1 meV of each other. Near Γ they have no splitting that is linear in k, or one with a coefficient under 0.05 eV Å.", "The remaining notes are on the crystal's structure and ground state.", "Its volume ends 5% smaller than in the measured structure from which it began. The calculation leaves out thermal and zero-point expansion."]}, "run_times": {"this_property": ["r²SCAN single point (41 atoms, 30 k-points): 15 s on 4 vCPUs (AMD EPYC).", "r²SCAN single point (41 atoms, 120 k-points): 17 s on 16 vCPUs (AMD EPYC).", "r²SCAN single point with band energies, 2 runs (41 atoms, 30 k-points): 7 s (bands at 13 k-points) and 14 s (bands at 64 k-points) on 16 vCPUs (AMD EPYC).", "r²SCAN+SOC single point with band energies (41 atoms, 30 k-points, with a search for the band edges over many further k-points): 73 s on 16 vCPUs (AMD EPYC).", "Together these used 31 vCPU-minutes."]}}